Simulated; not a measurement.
{"formula": "Ca3Ni2V3O12", "space_group": "I-42d", "property": "refractive index and optical absorption", "method": {"name": "r²SCAN+U by independent particles, moved to HSE06's gap, without excitons, local fields, phonons or spin–orbit coupling", "program": "dft", "known_error": "We have no test on magnets, and in our tests on 54 other crystals with direct gaps over 1.2 eV, it missed the refractive index measured below the gap by 3% on average."}, "notes": ["HSE06 can hold up moments and open a false gap in a compound that is really a metal, as many with one d electron or a mixed valence are.", "The onsets share the error of HSE06's gap. In our tests on 44 magnetic insulators of 3d metals, HSE06 missed the measured gap, mostly an edge of absorption, by 0.7 eV on average, and was usually too wide.", "The remaining notes are on the crystal's structure and ground state.", "In our tests on oxides, the gap in r²SCAN with a U missed measured ones by 0.5 eV on average, and was about as often too wide as too narrow.", "r²SCAN+U can choose the wrong magnetic order, or give one to a crystal that really has none.", "With a U, an order of the d orbitals can distort a crystal far more than it really does."], "caution": "Some of these results are doubtful; see the notes after them.", "structure": {"cell": {"a": 12.404, "c": 12.338}, "sites": [["Ca", "8c", 0, 0, 0.2481], ["Ca", "8d", 0.1259, 0.25, 0.125], ["Ca", "8d", 0.6267, 0.25, 0.125], ["Ni", "16e", 0.0052, 0.2471, 0.3686], ["V", "4a", 0, 0, 0], ["V", "4b", 0, 0, 0.5], ["V", "8d", 0.3763, 0.25, 0.125], ["V", "8d", 0.8756, 0.25, 0.125], ["O", "16e", 0.0301, 0.6908, 0.0321], ["O", "16e", 0.0368, 0.2017, 0.7225], ["O", "16e", 0.0468, 0.5982, 0.3359], ["O", "16e", 0.0559, 0.0918, 0.4124], ["O", "16e", 0.1519, 0.7092, 0.8277], ["O", "16e", 0.1575, 0.2197, 0.9326]], "relaxed_in": "r²SCAN+U (U = 2.4 eV on Ni and 1 eV on V)", "starting_structure": "a calculated one from the Materials Project"}, "values": {"refractive_index_at_long_wavelengths": 2.08, "electronic_permittivity": 4.34, "refractive_index_at_589_nm": 2.23, "birefringence_at_long_wavelengths": 0.018, "birefringence_at_589_nm": 0.007, "abbe_number": null, "onset_of_direct_absorption_at_1_per_μm_eV": 2.04, "onset_above_band_gap_eV": 0.05, "onset_of_direct_absorption_at_10_per_μm_eV": 4.64, "direct_absorption_at_589_nm_per_μm": 1.9, "efficiency_of_an_ideal_solar_cell_0.5_μm_thick_by_direct_absorption_percent": 18.2}, "ground_state": {"method": "r²SCAN+U", "program": "dft", "energy_above_hull_meV_per_atom": 0, "magnetic_order": "ferrimagnetic", "kind_of_order_is_decided_in_this_method": false}, "notes_on_the_results": {"notes": ["Every transition is moved up by 1.31 eV, which makes the least direct gap 1.99 eV, as in HSE06. That is also its band gap.", "The transition across r²SCAN+U's least direct gap, at Γ, is forbidden or nearly so: its Kane energy 2|p|²/m is under 0.01 eV. No transition at that point up to 3.0 eV higher has a mean Kane energy of 1 eV.", "The polarisations' onsets lie close together: their spread, from where one reaches 1 per μm to where all do, is 0.03 eV.", "Up to 9 eV, the mean ε₂, smoothed by 0.1 eV, has peaks of 0.98 at 2.3 eV, 0.95 at 3.2 eV and 6.0 at 8.3 eV.", "Light of 589 nm lies above the direct gap, so the index there is the real part of a complex one, which we haven't tested and which can change fast with the wavelength. The mean index doesn't rise from 656 nm to 486, where it is 2.20 and 2.17, so it has no Abbe number.", "Sunlight (AM1.5G) offers 14.9 mA/cm² above the band gap of 1.99 eV, of which a film 500 nm thick on a mirror, with no reflection at its front, absorbs 11.7. With only the radiative loss of a perfect absorber with that gap, a film's efficiency would be 18.2%. That is as uncertain as the absorption near the edge.", "The shift exceeds the gap that it corrects, so the strength of the absorption near the edge is uncertain. Where that absorption is strong, the index is uncertain too, even at long wavelengths. In a magnet one shift for all transitions is crude, and those within an ion's own shell, which colour many such crystals, are missing.", "The remaining notes are on the crystal's structure and ground state.", "The crystal's relaxation began in space group Ia-3d with 80 atoms in the primitive cell, and didn't keep that symmetry.", "The lowest calculated mixture of competing phases rests on the fitted energy of Ni, with which that metal's compounds are usually off by 0.1 eV for each of its atoms, and seldom by over 0.3. Alloys and other metal-rich compounds of Ni are left out in r²SCAN+U, and one of them might lower the mixture.", "The magnetic order is undecided, since the states that were compared may fill their orbitals differently.", "Against the structure on which the magnetic orders were first compared, the lowest one's relaxation shifts atoms by up to 0.11 Å."]}, "run_times": {"this_property": ["HSE06 single point (80 atoms, 4 k-points, spin-polarised): 2.1 min on 32 vCPUs (AMD EPYC).", "r²SCAN+U single point with independent-particle optics (80 atoms, 45 k-points, 734 bands, k·p interpolation between the k-points, spin-polarised): 15 min on 16 vCPUs (Intel Xeon).", "r²SCAN+U single point with independent-particle optics (80 atoms, 45 k-points, 1 k-point for the optics, 258 empty bands, spin-polarised): 24 min on 16 vCPUs (Intel Xeon).", "Together these used 11 vCPU-hours."]}}